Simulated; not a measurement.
{"formula": "C2H9NO6P2", "space_group": "P-1", "property": "point defect", "of": {"defect": "O vacancy", "site_is_one_of": [["O", "2i", 0.075, 0.9924, 0.8942], ["O", "2i", 0.2933, 0.5894, 0.9749], ["O", "2i", 0.3391, 0.2846, 0.6029], ["O", "2i", 0.3368, 0.4668, 0.3889], ["O", "2i", 0.4427, 0.7457, 0.2108], ["O", "2i", 0.4624, 0.1579, 0.1742]]}, "method": {"name": "r²SCAN+rVV10 supercell at one k-point, searched from several starting structures in PBEsol, corrected for its size, and set against HSE06's band edges", "program": "VASP 6.6.1, with our DFT code for the band edges and the permittivity, and pydefect 0.10.1 for the correction", "known_error": "Seven anion vacancies' levels were 0.6 eV from measured ones on average; formation energies were 0.5 eV off for Schottky and Frenkel pairs, nearly all in halides, and a like calculation of neutral oxygen vacancies was 0.8 eV off."}, "notes": ["Only the nearest neighbours are listed, so longer bonds may be left out.", "The remaining notes are on the crystal's structure and ground state.", "The gap in r²SCAN+rVV10 is typically 20 to 30% too narrow, by our tests."], "caution": "Some of these results are doubtful; see the notes after them.", "structure": {"cell": {"a": 5.51, "b": 5.865, "c": 11.196, "alpha": 83.16, "beta": 82.23, "gamma": 76.93}, "sites": [["C", "2i", 0.1104, 0.8265, 0.6396], ["C", "2i", 0.2004, 0.6448, 0.7425], ["H", "1a", 0, 0, 0], ["H", "1e", 0.5, 0.5, 0], ["H", "2i", 0.0352, 0.3953, 0.8621], ["H", "2i", 0.0524, 0.0443, 0.3267], ["H", "2i", 0.0585, 0.7421, 0.5678], ["H", "2i", 0.0633, 0.5517, 0.2752], ["H", "2i", 0.1695, 0.3561, 0.1774], ["H", "2i", 0.2585, 0.9181, 0.6023], ["H", "2i", 0.338, 0.3536, 0.5138], ["H", "2i", 0.4543, 0.9288, 0.1956], ["P", "2i", 0.2852, 0.7785, 0.8684], ["P", "2i", 0.4631, 0.4199, 0.6812], ["O", "2i", 0.075, 0.9924, 0.8942], ["O", "2i", 0.2933, 0.5894, 0.9749], ["O", "2i", 0.3391, 0.2846, 0.6029], ["O", "2i", 0.3368, 0.4668, 0.3889], ["O", "2i", 0.4427, 0.7457, 0.2108], ["O", "2i", 0.4624, 0.1579, 0.1742], ["N", "2i", 0.0091, 0.4772, 0.2073]], "relaxed_in": "r²SCAN+rVV10", "starting_structure": "a measured one from the Crystallography Open Database"}, "values": {"stable_charges": null, "transition_levels": null, "formation_energy_with_fermi_level_at_valence_band_top_eV": null, "formation_energy_with_fermi_level_in_mid_gap_eV": null}, "ground_state": {"method": "r²SCAN+rVV10", "program": "our DFT code", "energy_above_hull_meV_per_atom": 76, "magnetic_order": "none"}, "notes_on_the_results": {"notes": ["By its imaginary polar vibration the perfect crystal would distort at 0 K, and these numbers are for the undistorted form.", "Charges from +4 to −4 were calculated, in a supercell of 120 atoms whose images lie 8.9 Å apart. There, at one mean-value k-point, away from Γ, VASP relaxed 25 defect structures with PBEsol, and then, with r²SCAN+rVV10, the best at each charge that the defect held. A relaxation stops, often at its first step in the second functional, once it is predicted to gain under 4 meV more in the first or 8 meV in the second, and that gain is counted. One that runs out of steps may have up to 50 meV left. The size correction (after Kumagai and Oba) uses a static permittivity taken as 5 to over 200 by axis. In our DFT code's perturbation theory with r²SCAN a polar vibration is imaginary, at 758i cm⁻¹, so the crystal has no static permittivity of its own, and that vibration is taken as real and very soft. Of the six sites that O has, only three were calculated.", "In our DFT code's perturbation theory with r²SCAN a polar vibration at Γ is imaginary, at 758i cm⁻¹, so the crystal would distort, unless zero-point motion or heat holds it. The numbers below are for its undistorted form, and may include some of that distortion's gain. Any correction for the cell's size uses a stand-in for its permittivity. So they are printed only as calculated, and, whatever is said below, none counts as a value.", "The band edges are HSE06's, by our DFT code, 7.5 eV apart. Aligned by the mean electrostatic potential, HSE06's valence-band top lies 0.73 eV below r²SCAN+rVV10's, and its conduction-band bottom 0.44 eV above r²SCAN+rVV10's, whose gap is 6.36 eV with the supercell's settings. Unless it is said below, a deep level stays put while those edges move, so its depth changes by that edge's shift.", "The defect's levels aren't settled, since at a charge of 0 and −3 a run didn't finish or didn't settle, and at a charge of +4, +2 and −4 the whole cell rearranged.", "The study goes on without counting those runs of the defect, so none of the numbers below is settled. That leaves no calculated state at a charge of +4, +2, −3 and −4, though one there may be stable. It may lie far lower, so any formation energy below may be far too high, and any charge beyond those that were calculated is a guess. The perfect crystal itself may gain by the distortion that one of the defect's states sets off. As the Fermi level rises through the gap, the defect's charge goes from +1 to 0, then −2. (+1/0) lies 1.98 eV above the valence-band top and 5.56 eV below the conduction-band bottom. (0/−2) lies 4.99 eV above the valence-band top and 2.55 eV below the conduction-band bottom. It takes more than one electron at once (negative U), and there the charge −1 lies 0.90 eV higher.", "At a charge of +1, with one unpaired electron and 88% of the atoms' spin on one P, two O and one C, its nearest H (at first 1.48 Å away) moves about 0.15 Å inwards, and its nearest P (at first 1.50 Å away) moves about 0.05 Å outwards. At a charge of 0, one H atom nearby moves 1.4 Å, into the empty site, and then has 1 P at 1.40 Å. At a charge of −2, one H atom nearby moves 1.8 Å, and then has 1 O at 0.99 Å, while 3 other H atoms move 0.9 to 1.1 Å, and 4 atoms have between them formed 1 H–O bond of 0.99 Å and 1 H–P bond of 1.42 Å.", "Formation energy, not settled: 0.78 eV with the Fermi level in mid-gap (−1.20 eV at the valence-band top and −4.32 eV at the conduction-band bottom), with a chemical potential, counted from the element at 0 K, of −3.05 eV for O, in equilibrium with elemental C, solid CH₅PO₃ from the Materials Project, solid HPO₃ from our own calculations and solid C₄H₁₂P₂O₃ from OQMD. By these energies the crystal can't form from H₂, N₂ and O₂ at 1000 K and 1 bar (−0.71 eV for H, −1.03 eV for N and −1.10 eV for O), so, of the growths that its competing phases allow, the one that needs the least of those gases is taken, whether or not it is the best. Under the conditions that favour it least, it costs 0.13 eV more. Where the energy is below zero, the defect would form until it had moved the Fermi level. These energies put the crystal 76 meV per atom above its competing phases of other formulas, so it is taken as level with them, which narrows the chemical potentials' range or fixes them.", "At a charge of +1 the defect can capture an electron from the conduction-band bottom, which frees 5.56 eV. Its luminescence isn't settled, since its levels aren't, so these numbers are only for information. The atoms then move, by 3.0 amu^½ Å in mass-weighted distance, and give 2.87 eV to phonons, so the emission peaks at 2.69 eV. Of that relaxation, 0.70 eV is the correction for the cell's size, mostly for the ions' polarisation beyond it. The motion and its forces are only those within the cell. By the forces that set off that motion, the phonons' mean energy is 109 meV, and so the Huang–Rhys factor is 26. That makes the band 1.32 eV wide at half its height in the cold, and 1.34 eV at 300 K. The two states' parabolas cross 0.63 eV up, which is the classical barrier to capture without light. Any error in HSE06's gap passes into these energies.", "At a charge of +4, +2, 0, −3 and −4 at least one starting structure didn't settle, or rearranged the whole cell, and is left out. It didn't settle on every site, so a lower one may have been missed.", "These further numbers aren't settled. States at a charge of +4, +2 and −4 aren't counted, since the whole cell rearranged. If they are counted, then by r²SCAN+rVV10's own states, at +4, +2, +1, 0, −1, −2 and −4, (+4/+2) lies 1.82 eV above the valence-band top, (+2/0) lies 3.16 eV above the valence-band top and (−2/−4) lies 2.23 eV below the conduction-band bottom."]}, "run_times": {"this_property": ["Our DFT code, r²SCAN single point, 2 runs (40 atoms): 8 s (32 k-points) and 16 s (140 k-points) on 16 vCPUs (AMD EPYC).", "Our DFT code, r²SCAN single point with band energies, 2 runs (40 atoms, 32 k-points): 12 s (bands at 29 k-points) and 22 s (bands at 134 k-points) on 16 vCPUs (AMD EPYC).", "Our DFT code, HSE06 single point with band energies (40 atoms, 18 k-points, bands at 1 k-point): 1.7 min on 16 vCPUs (AMD EPYC).", "Our DFT code, r²SCAN single point with band energies (40 atoms, 64 k-points, bands at 4 k-points): 9 s on 16 vCPUs (AMD EPYC).", "Our DFT code, r²SCAN DFPT Γ-point phonons, permittivity and Born charges with their ground state (40 atoms, 32 k-points, further k-points of its own for the field's response): 65 s on 16 vCPUs (AMD EPYC).", "pydefect, finite-size charge corrections, 41 runs: 4 to 8 s each on 4 vCPUs, summing to 4.1 min.", "Its runs, timed or not, include those on the perfect crystal, and any on an element, but not those behind its hull of competing phases."]}}